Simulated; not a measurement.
{"formula": "GaSe2", "space_group": "P1", "property": "point defect", "of": {"defect": "S on Se's site", "site": ["Se", "1a", 0.8427, 0.4184, 0.9709]}, "method": {"name": "r²SCAN+rVV10 supercell at one k-point, searched from several starting structures in PBEsol, corrected for its size, and set against HSE06's band edges", "program": "VASP 6.6.1, with our DFT code for the band edges and the permittivity, and pydefect 0.10.1 for the correction"}, "notes": ["Charges from +2 to −2 were calculated, in a supercell of 48 atoms whose images lie 10.6 Å apart. There, at one mean-value k-point, away from Γ, VASP relaxed 18 defect structures with PBEsol, and then, with r²SCAN+rVV10, the best at each charge that the defect held. A relaxation stops, often at its first step in the second functional, once it is predicted to gain under 4 meV more in the first or 8 meV in the second, and that gain is counted. One that runs out of steps may have up to 50 meV left. The size correction (after Kumagai and Oba) uses a static permittivity of 8.3 to 17.6 by axis. Of three sites it is on the one that is lowest at a charge of 0, by 0.10 and 0.20 eV in PBEsol. Its other charges were started only there, and on another site its levels may differ. Of the four sites that Se has, only three were calculated.", "An electron that might trap itself beside it wasn't sought. Only the nearest neighbours are listed, so longer bonds may be left out."], "caution": "Some of these results are doubtful; see the notes after them.", "values": {"host_band_gap_eV": 1.6, "stable_charges": [0], "transition_levels": [], "formation_energy_with_fermi_level_at_valence_band_top_eV": {"0": 0.06}, "formation_energy_with_fermi_level_in_mid_gap_eV": 0.06, "growth_for_these_energies": {"favours_the_defect": "most", "chemical_potentials_from_elements_at_0_K_eV": {"S": -0.2, "Se": 0.0}, "in_equilibrium_with": ["the phases into which the crystal would decompose, in its place", "solid Ga₂Se₃ from the Materials Project", "solid Ga₂S₃ from the Materials Project"]}}, "structure": {"cell": {"a": 3.849, "b": 6.041, "c": 6.901, "alpha": 69.54, "beta": 87.06, "gamma": 81.91}, "sites": [["Ga", "1a", 0, 0, 0], ["Ga", "1a", 0.324, 0.582, 0.739], ["Se", "1a", 0.1234, 0.9949, 0.6667], ["Se", "1a", 0.4014, 0.4863, 0.4292], ["Se", "1a", 0.4973, 0.8919, 0.2387], ["Se", "1a", 0.8427, 0.4184, 0.9709]], "relaxed_in": "r²SCAN+rVV10", "starting_structure": "a calculated one from the Alexandria database"}, "ground_state": {"method": "r²SCAN+rVV10", "program": "our DFT code", "energy_above_hull_meV_per_atom": 82, "magnetic_order": "none"}, "notes_on_the_results": {"notes": ["Aligned by the mean electrostatic potential, HSE06's valence-band top lies 0.31 eV below r²SCAN+rVV10's, and its conduction-band bottom 0.25 eV above r²SCAN+rVV10's, whose gap is 1.04 eV with the supercell's settings. Unless it is said below, a deep level stays put while those edges move, so its depth changes by that edge's shift.", "The defect is neutral at every Fermi level, with no level in the gap. No negative state was found to be stable in the gap (though the crossing (0/−2) lies only 0.30 eV inside the conduction band).", "At a charge of 0, it has 3 Ga at 2.34 to 2.38 Å, where Se had 3 Ga at 2.45 to 2.49 Å.", "These energies put the crystal 82 meV per atom above its competing phases of other formulas, so it is taken as level with them, which narrows the chemical potentials' range or fixes them.", "These numbers aren't settled, and are only for information. With the Fermi level at the valence-band top, the formation energy came out at 3.86 eV at a charge of −2.", "No growth is in equilibrium with so unstable a crystal. Its own atoms' chemical potentials are on average 0.08 eV higher than those that are used, and one element's may be many times that, which would shift the formation energies, but not the levels.", "The remaining notes are on the crystal's structure and ground state.", "At its size, the gap in r²SCAN+rVV10 is typically 20 to 40% too narrow, by our tests, and can be under half the real one."], "on_the_method": {"known_error": "This sort of defect wasn't checked systematically, but donors' levels deeper than 0.1 eV were 0.4 eV from measured ones on average, and anion vacancies' 0.6 eV; formation energies were 0.5 eV off for Schottky and Frenkel pairs, nearly all in halides, and a like calculation of neutral oxygen vacancies was 0.8 eV off."}}, "run_times": {"this_property": ["Our DFT code, r²SCAN single point, 2 runs (6 atoms): 13 s (72 k-points) and 30 s (280 k-points) on 4 vCPUs (AMD EPYC).", "Our DFT code, r²SCAN single point with band energies, 3 runs (6 atoms, 72 k-points): from 17 s (bands at 75 k-points) to 27 s (bands at 216 k-points) on 4 vCPUs (AMD EPYC), summing to 66 s.", "Our DFT code, HSE06 single point with band energies (6 atoms, 112 k-points, bands at 4 k-points): 2.2 min on 16 vCPUs (AMD EPYC).", "Our DFT code, r²SCAN single point with band energies (6 atoms, 144 k-points, bands at 4 k-points): 24 s on 4 vCPUs (Intel Xeon).", "Our DFT code, r²SCAN DFPT Γ-point phonons, permittivity and Born charges with their ground state (6 atoms, 160 k-points, 576-point k-mesh for the density and further k-points of its own for the field's response): 1.9 min on 16 vCPUs (AMD EPYC).", "pydefect, finite-size charge corrections, 14 runs: 2 to 3 s each on 4 vCPUs (AMD EPYC), summing to 29 s.", "Its runs, timed or not, include those on the perfect crystal, and any on an element, but not those behind its hull of competing phases."]}}